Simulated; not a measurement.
{"formula": "KYS2", "space_group": "R-3m", "property": "lattice thermal conductivity", "of": {"temperature_K": 600}, "method": {"name": "the phonons' Boltzmann equation with three-phonon, four-phonon and isotope scattering, and wave-like tunnelling between branches, on forces from r²SCAN+rVV10", "program": "The DFT code, phono3py 4.13 and FourPhonon 1.3, with our own scripts for the force constants", "known_error": "In our test of r²SCAN near 300 K on 44 crystals that are bonded in three dimensions, it lay typically 13% above single crystals' measured values and 50% above polycrystals', and one in ten was off by a factor of 2."}, "notes": ["The conductivity is a mean over directions, for the perfect lattice as it is at 0 K, whether or not that survives to this temperature.", "The force constants were fitted to the forces in 108 randomly displaced supercells, with Born charges found by perturbation theory with r²SCAN.", "The strongest bonds set the cubic forces' share, which says little of a loosely held atom.", "The carriers' medians are weighted by the heat that each mode carries, and that of the free path needn't be the product of the other two. These medians follow whichever modes still carry the heat, so more scattering can raise them.", "Branches are counted from the lowest at each wavevector.", "The phonons' mesh has 3,969 wavevectors, and a listed mode's share of the heat is that of all its equivalent wavevectors together. The modes nearest Γ also stand for the longer waves that the mesh misses, so their shares, and those of the lowest frequencies, depend on the mesh.", "Tunnelling between branches is in the conductivity, and is left out of the shares of the heat and of the medians.", "Wavevectors q are in the reciprocal axes of the conventional cell.", "The remaining notes are on the crystal's structure and ground state.", "The gap in r²SCAN+rVV10 is typically 20 to 30% too narrow, by our tests."], "values": {"conductivity_W_per_m_K": 2.7, "conductivity_by_axis_W_per_m_K": {"a": 3.2, "b": 3.2, "c": 1.7}, "isotopically_pure_conductivity_W_per_m_K": 2.7, "conductivity_in_100_nm_grains_W_per_m_K": 2.3, "conductivity_by_axis_within_one_100_nm_grain_W_per_m_K": {"a": 2.8, "b": 2.8, "c": 1.2}, "frequency_below_which_heat_is_carried_in_100_nm_grains_cm-1": {"50%": 84, "90%": 164}, "percent_of_heat_by_the_lowest_three_branches_in_100_nm_grains": 78, "lattice_thermal_diffusivity_mm2_per_s": 1.7, "isochoric_heat_capacity_MJ_per_m3_K": 1.6, "heat_carriers": {"median_free_path_nm": 10, "median_speed_km_per_s": 2.6, "median_lifetime_ps": 3.7, "percent_of_heat_capacity_that_carries_half_the_heat": 3.6}, "frequency_below_which_heat_is_carried_cm-1": {"50%": 78, "90%": 153}, "percent_of_heat_by_frequency_cm-1": {"0 to 25": 8, "25 to 50": 18, "50 to 75": 21, "75 to 100": 25, "100 to 125": 12, "125 to 150": 6, "150 to 175": 4, "175 to 200": 1, "200 to 225": 1, "225 to 250": 2, "over 250": 3}, "percent_of_heat_by_branch": {"1": 31, "2": 26, "3": 24, "4": 3, "5": 6, "6": 3, "7 to 12": 6}, "modes_that_carry_the_most_heat": [{"branch": 2, "at": "q = (1/21, 0, 1/3)", "equivalent_wavevectors": 6, "frequency_cm-1": 22, "speed_km_per_s": 3.2, "lifetime_ps": 50, "percent_of_heat": 2.1}, {"branch": 3, "at": "q = (1/21, 0, 0)", "equivalent_wavevectors": 6, "frequency_cm-1": 26, "speed_km_per_s": 5.8, "lifetime_ps": 15, "percent_of_heat": 2.1}, {"branch": 3, "at": "q = (0, 0, 1/3)", "equivalent_wavevectors": 2, "frequency_cm-1": 26, "speed_km_per_s": 5.0, "lifetime_ps": 48, "percent_of_heat": 2.1}, {"branch": 1, "at": "q = (0, 1/21, 1/3)", "equivalent_wavevectors": 6, "frequency_cm-1": 22, "speed_km_per_s": 3.2, "lifetime_ps": 47, "percent_of_heat": 1.9}, {"branch": 2, "at": "q = (1/21, 0, 0)", "equivalent_wavevectors": 6, "frequency_cm-1": 16, "speed_km_per_s": 3.5, "lifetime_ps": 28, "percent_of_heat": 1.4}, {"branch": 1, "at": "q = (1/21, 0, 1/3)", "equivalent_wavevectors": 6, "frequency_cm-1": 19, "speed_km_per_s": 2.7, "lifetime_ps": 42, "percent_of_heat": 1.2}, {"branch": 3, "at": "q = (1/21, 1/21, 0)", "equivalent_wavevectors": 6, "frequency_cm-1": 45, "speed_km_per_s": 5.5, "lifetime_ps": 10, "percent_of_heat": 1.1}, {"branch": 3, "at": "q = (0, 1/21, 1/3)", "equivalent_wavevectors": 6, "frequency_cm-1": 34, "speed_km_per_s": 4.9, "lifetime_ps": 11, "percent_of_heat": 1.0}], "heat_capacity_weighted_anharmonic_linewidth_percent_of_frequency": 2.8, "cubic_forces_at_classical_thermal_displacements_percent_of_harmonic": 27, "four_phonon_percent_of_heat_carrying_phonons_scattering": 14, "tunnelling_percent_of_conductivity": 5}, "structure": {"cell": {"a": 4.025, "c": 21.805}, "sites": [["K", "3a", 0, 0, 0], ["Y", "3b", 0, 0, 0.5], ["S", "6c", 0, 0, 0.2348]], "relaxed_in": "r²SCAN+rVV10", "starting_structure": "a measured one from the Crystallography Open Database"}, "ground_state": {"method": "r²SCAN+rVV10", "program": "dft", "energy_above_hull_meV_per_atom": 0, "magnetic_order": "none"}, "notes_on_the_results": {"notes": ["The conductivity would be 19% higher without four-phonon scattering, and 2% lower in the relaxation-time approximation.", "Our own correction for the longest sound waves, which phono3py's mesh samples poorly, gives 6% of the conductivity.", "The grains' walls are taken to scatter every phonon. The conductivity in grains includes 0.13 W/(m K) of tunnelling, which was calculated again with the walls' scattering added to the modes' widths. The values by axis within one grain include tunnelling.", "Tunnelling isn't calculated again for the mean values without four-phonon scattering and with one isotope of each element, but is held at 0.13 W/(m K).", "By the fitted force constants, the lowest optical mode at Γ is 112 cm⁻¹, moving the atoms mostly perpendicular to c, with 75% of its kinetic energy on K and 24% on Y; and the lowest mode of the waves that double the cell, at q = (0, 0, 3/2), is 53 cm⁻¹, moving the atoms mostly perpendicular to c, with 67% of its kinetic energy on Y and 33% on S. A mode can be low because its atoms are heavy, so these shares needn't show which atom is held most loosely.", "A separate calculation of its harmonic spectrum, by frozen waves, found no imaginary mode at its own wavevectors."]}, "run_times": {"this_property": ["Drawing of randomly displaced supercells: 1 s on 4 vCPUs (Intel Xeon).", "r²SCAN+rVV10 single point, 48 runs: from 5 s (24 atoms, 16 k-points) to 17 s (32 atoms, 24 k-points) on 16 vCPUs, summing to 6.9 min.", "r²SCAN+rVV10 single point, 64 runs: from 8 s (16 atoms, 2×2×2 k-mesh) to 24 s (20 atoms, 18 k-points) on 4 vCPUs (AMD EPYC), summing to 16 min.", "r²SCAN DFPT permittivity and Born charges with their ground state (4 atoms, 108 k-points, further k-points of its own for the field's response): 25 s on 4 vCPUs (AMD EPYC).", "phono3py and FourPhonon, phonon Boltzmann transport with three-phonon scattering and randomly sampled four-phonon processes, after a fit of force constants to given forces (4 atoms, 3,969 three-phonon q-points): 3.5 min on 16 vCPUs (AMD EPYC).", "Together these used 3.9 vCPU-hours."]}}